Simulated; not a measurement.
{"formula": "V6O13", "space_group": "C2/m", "property": "relaxed structure and ground state", "method": {"name": "PBE+D3", "program": "dft", "in_general": "The crystal is relaxed with density functional theory in a plane-wave PAW code, using PBE+D3, with spin. That is PBE, a GGA functional, with the D3(BJ) correction for dispersion forces. DFT starts from a learned potential's guess (PET-MAD or PET-OMat) where that lies near the starting structure, and from the starting structure too where the guess goes far. A few collinear magnetic orders are tried wherever a moment survives, and the relaxation keeps the starting symmetry unless such an order lowers it. All this is at 0 K, for perfectly ordered crystals, without zero-point energy, spin–orbit coupling or a Hubbard U.", "caveats": ["The ground state's runs didn't search the filling of the open d or f shell, so a state of lower energy, perhaps with a gap, may have been missed."]}, "caution": "Some of these results are doubtful; see the notes after them.", "structure": {"cell": {"a": 11.873, "b": 3.669, "c": 10.156, "beta": 100.73}, "sites": [["V", "4i", 0.0885, 0, 0.6376], ["V", "4i", 0.1468, 0, -0.003], ["V", "4i", 0.2092, 0, 0.3615], ["O", "2a", 0, 0, 0], ["O", "4i", 0.0641, 0, 0.4076], ["O", "4i", 0.1133, 0, 0.8044], ["O", "4i", 0.1759, 0, 0.1972], ["O", "4i", 0.254, 0, 0.596], ["O", "4i", 0.3207, 0, 0.9991], ["O", "4i", 0.3793, 0, 0.3854]], "relaxed_in": "PBE+D3", "starting_structure": "a measured one from the Crystallography Open Database", "before_relaxation": {"space_group": "C2/m", "cell": {"a": 11.922, "b": 3.68, "c": 10.138, "beta": 100.87}, "sites": [["V", "4i", 0.0874, 0, 0.6369], ["V", "4i", 0.1482, 0, 0.0004], ["V", "4i", 0.2132, 0, 0.3651], ["O", "2a", 0, 0, 0], ["O", "4i", 0.0626, 0, 0.4086], ["O", "4i", 0.114, 0, 0.8031], ["O", "4i", 0.1782, 0, 0.2006], ["O", "4i", 0.251, 0, 0.5923], ["O", "4i", 0.3212, 0, 0.9948], ["O", "4i", 0.3819, 0, 0.3878]]}}, "values": {"volume_Å3_per_atom": 11.44, "density_g_per_cm3": 3.92, "formation_energy_eV_per_atom": -2.322, "band_gap_eV": 0.0, "magnetic_order": "ferromagnetic", "net_spin_moment_μB_per_formula_unit": 3.98, "largest_atomic_spin_moment_μB": 0.72}, "measured": ["Measured at an unlisted temperature: a = 11.922 Å, b = 3.680 Å, c = 10.138 Å and β = 100.87° (Dernier, Materials Research Bulletin 9, 955, 1974; COD 1542187). The relaxed volume is 0.5% smaller. In the measured cell, the relaxed fractional coordinates put every atom within 0.06 Å of its measured place."], "notes_on_the_results": {"notes": ["Relaxed V₆O₁₃: space group C2/m, 19 atoms in the primitive cell, 11.44 Å³ per atom, 3.92 g/cm³", "Neighbours: V1 has 6 O at 1.66 to 2.30 Å [VO₆ octahedron, uneven bonds, angles 75 to 104°]. V2 has 6 O at 1.75 to 2.06 Å [VO₆ octahedron, uneven bonds, angles 78 to 102°]. V3 has 6 O (1 at 1.64, 4 at 1.87 to 1.99 and 1 at 2.34 Å) [VO₆ octahedron, uneven bonds, angles 77 to 103°]. O1 has 2 V at 1.75 Å (180° apart). O2 has 3 V (1 at 1.78, 1 at 1.87 and 1 at 2.30 Å, the nearest two 151° apart). O3 and O4 have 2 V (1 at 1.64 to 1.66 and 1 at 1.92 to 2.00 Å) (176 to 178° apart). O5 has 4 V (2 at 1.92, 1 at 2.09 and 1 at 2.34 Å). O6 and O7 have 3 V at 1.87 to 2.06 Å. The shortest V–V distance is 3.02 Å.", "Formation energy: −2.322 eV per atom, from bcc V (space group Im-3m) and O₂ molecules.", "Magnetism: undecided, since the lowest states are too close to rank with confidence. One has opposed spins and no net moment, and the results here are for another, which is ferromagnetic, with a net moment of 3.98 μB per formula unit (μ₀M = 0.213 T). The pairs that O bridges at over 140° are V–O–V at 3.50 to 3.67 Å (146 to 180°). The moments within atomic spheres, whose radii are about 0.4 of each atom's shortest bond and so grow with it, are V1 0.38, V2 0.72, V3 0.45, O1 −0.11, O2 −0.05, O3 −0.05, O4 −0.05, O6 −0.05 μB.", "This is the lowest state found from 44 collinear starts. On the structure relaxed from parallel spins, rougher runs with fewer k-points give the states these energies in meV per V, by the share of pairs that are opposed: parallel, 0; none of V1–V3 at 3.02 Å, all of V1–V1 at 3.17 Å, none of V1–V2 at 3.59 Å and none of V2–V3 at 3.64 Å, +0.9; all of V1–V3 at 3.02 Å, none of V1–V1 at 3.17 Å, none of V1–V2 at 3.59 Å and none of V2–V3 at 3.64 Å, +2.3. With the full k-points, and relaxed only where that promised a gain, the best other state lies 0.8 meV per V higher. The list leaves out further states, from +3.0 up.", "Band gap (PBE+D3): none, so it is a metal. The density of states at the Fermi level, averaged over about 0.1 eV, is 0.36 per eV per atom. Its spin polarisation is 89%, in favour of the majority spin. It is on the verge of being a half-metal, and isn't counted as one: the minority spin has a gap of 2.01 eV, with the Fermi level within 0.05 eV of its upper edge."]}, "run_times": {"this_calculation": ["PBE+D3 single point, 7 runs (19 atoms): from 9 s (96 k-points, light settings) to 31 s (96 k-points, spin-polarised, light settings) on 4 vCPUs (AMD EPYC), summing to 2.2 min.", "PBE+D3 single point, 29 runs (spin-polarised): from 6 s (38 atoms, 48 k-points, light settings) to 2.6 min (76 atoms, 160 k-points) on 16 vCPUs, summing to 8.9 min.", "PBE+D3 relaxation, 4 runs (spin-polarised): from 18 s (38 atoms, 100 k-points, 5 steps) to 69 s (76 atoms, 54 k-points, 6 steps) on 16 vCPUs (AMD EPYC), summing to 2.3 min.", "PBE+D3 single point, 11 runs (19 atoms, 96 k-points, spin-polarised, light settings): 29 to 92 s each on 4 vCPUs (AMD EPYC), summing to 13 min.", "PBE+D3 single point, 7 runs (spin-polarised, light settings): from 16 s (38 atoms, 48 k-points) to 2.2 min (19 atoms, 96 k-points) on 16 vCPUs, summing to 6.0 min.", "PBE+D3 single point with band energies, 2 runs (19 atoms, 640 k-points, spin-polarised): 46 s (bands at 50 k-points) and 51 s (bands at 283 k-points) on 16 vCPUs (Intel Xeon).", "s-dftd3, D3 dispersion energies at several volumes (19 atoms): 1 s on 4 vCPUs (AMD EPYC).", "Together these used 6.0 vCPU-hours."]}}